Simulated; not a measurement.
{"formula": "BaYAuSeS2", "space_group": "Cmcm", "property": "Bader charges", "method": {"name": "r²SCAN+rVV10, with Bader's analysis of the density", "program": "our DFT code", "known_error": "In our tests on over 100 crystals, our DFT code's and VASP's mean charges of an element differed by 0.01 e in the median, and by about 0.3 e at most, in perchlorates, where our DFT code's match a calculation with all the electrons."}, "notes": ["A Bader charge is not an oxidation state: in a salt it's usually smaller, and in an alloy it also counts how the atoms share the space.", "Our own script averages the atoms' charges, and gives any maximum of the density on a bond between two like atoms of a non-metal or metalloid to those atoms.", "The values leave out spin–orbit coupling.", "The remaining notes are on the crystal's structure and ground state.", "The gap in r²SCAN+rVV10 is typically 20 to 30% too narrow, by our tests."], "values": {"mean_charges_e": {"Ba": 1.48, "Y": 2.0, "Au": -0.17, "Se": -1.0, "S": -1.15}, "mean_basin_volumes_Å3": {"Ba": 26.2, "Y": 14.6, "Au": 22.4, "Se": 28.3, "S": 29.4}}, "structure": {"cell": {"a": 4.108, "b": 13.908, "c": 10.513}, "sites": [["Ba", "4c", 0, 0.2426, 0.25], ["Y", "4a", 0, 0, 0], ["Au", "4c", 0, 0.5399, 0.25], ["Se", "4c", 0, 0.9173, 0.25], ["S", "8f", 0, 0.3676, 0.5504]], "relaxed_in": "r²SCAN+rVV10", "starting_structure": "a calculated one from the Open Quantum Materials Database"}, "ground_state": {"method": "r²SCAN+rVV10", "program": "our DFT code", "energy_above_hull_meV_per_atom": 80, "magnetic_order": "none"}, "run_times": {"this_property": ["Our DFT code, r²SCAN+rVV10 single point with Bader charges (12 atoms, 144 k-points): 29 s on 4 vCPUs (AMD EPYC)."]}}